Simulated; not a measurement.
{"formula": "Ti6N5", "space_group": "C2/m", "property": "plasma frequency and Fermi velocity", "method": {"name": "r²SCAN", "program": "The DFT code and BoltzTraP2 26.3.1", "known_error": "In our tests on 28 metals, its plasma frequencies missed the measured ones by 13% in the median and were mostly too high, most of all in the magnets Fe and FeSn, at 1.7 and 2.6 times the measured."}, "notes": ["BoltzTraP2 interpolated the bands from 1550 irreducible k-points. The sums over the Fermi surface are at 300 K, without spin–orbit coupling. The plasma frequency is Drude's, unscreened. All electrons are taken to have one mean free path λ, which isn't calculated. Correlations that make electrons heavier are left out."], "values": {"plasma_frequency_eV": 3.37, "rms_fermi_velocity_1e5_m_per_s": 3.12, "resistivity_times_mean_free_path_1e-16_ohm_m2": 14.8, "lowest_plasma_frequency_eV": 3.12, "highest_plasma_frequency_eV": 3.5, "resistivity_times_mean_free_path_along_best_axis_1e-16_ohm_m2": 13.8, "resistivity_times_mean_free_path_along_worst_axis_1e-16_ohm_m2": 17.3}, "structure": {"cell": {"a": 5.183, "b": 8.963, "c": 5.183, "beta": 109.57}, "sites": [["Ti", "4i", 0.2375, 0, 0.7619], ["Ti", "8j", 0.2418, 0.1747, 0.2465], ["N", "2a", 0, 0, 0], ["N", "4g", 0, 0.3343, 0], ["N", "4h", 0, 0.1655, 0.5]], "relaxed_in": "r²SCAN", "starting_structure": "a calculated one, made by putting other elements into a structure from the Materials Project or the Crystallography Open Database and relaxing it with the learned potential PET-OMat"}, "ground_state": {"method": "r²SCAN", "program": "dft", "energy_above_hull_meV_per_atom": 0, "magnetic_order": "none"}, "notes_on_the_results": {"notes": ["The plasma frequency is 3.50 eV along b, 3.46 at 32° from the normal to the bc plane and 3.12 at 32° from c, with a root mean square of 3.37.", "The resistivity times λ is 13.8 × 10⁻¹⁶ Ω m² at 29° from the normal to the bc plane, 13.8 along b and 17.3 at 29° from c, with a harmonic mean of 14.8."]}, "run_times": {"this_property": ["r²SCAN single point with band energies, 5 runs (11 atoms, 448 k-points): from 7 s (bands at 320 k-points) to 20 s (bands at 1,550 k-points) on 16 vCPUs (AMD EPYC), summing to 58 s.", "BoltzTraP2, band interpolation and Boltzmann transport, 3 runs (11 atoms, 6 bands): from 4 s (205 irreducible k-points) to 12 s (1,550 irreducible k-points) on 4 vCPUs (AMD EPYC), summing to 21 s.", "Together these used 17 vCPU-minutes."]}}